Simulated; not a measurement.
{"formula": "Rb2Pa(BO3)2", "space_group": "R-3m", "property": "electric field gradients and quadrupole couplings", "method": {"name": "r²SCAN", "program": "dft", "known_error": "In our tests on 74 crystals, none a known magnet or with a U, 83 quadrupole couplings lay typically 10% from the measured ones, but small ones can be far off, and in four salts with nearly degenerate d orbitals Fe's Mössbauer splittings were mostly 1.6 to 3 times too large."}, "notes": ["The gradients are for atoms at rest. Vzz is the tensor's principal value of largest size. A coupling is the size of eQVzz/h, for the isotope's tabulated quadrupole moment Q (Stone, IAEA, INDC(NDS)-0833, 2021).", "Spin–orbit coupling is left out, which can move the gradients at and beside Pa. In our tests it moved some heavy elements' by next to nothing, and Bi's in Bi₂Se₃ by over half.", "The gradients are those of the magnetic state, whose order, uneven filling of the orbitals or slight distortion can give a site a gradient or an asymmetry that the structure's symmetry forbids. Where it makes a site's atoms differ, the largest is given. An NQR line leaves out the hyperfine field of that order, which would split it.", "The remaining notes are on the crystal's structure and ground state.", "Few compounds of Pa have been made, so a missing competing phase is likelier than usual.", "A partly filled 5f shell has several states in r²SCAN, and a calculation can end in one that is up to 0.1 eV per atom above the lowest, with another gap and another ranking of the magnetic orders.", "r²SCAN puts the filled 5f levels of protactinium too high and the empty ones too low, so the real gap may be much wider than r²SCAN's, as it was by 1.5 to 2 eV in our tests of three dioxides.", "With spin–orbit coupling a gap in r²SCAN is usually too narrow, so it needn't be nearer the real one than the gap without.", "r²SCAN can choose the wrong magnetic order, or give one to a crystal that really has none."], "caution": "The crystal's structure or ground state is in some doubt; see the notes after the results.", "structure": {"cell": {"a": 5.553, "c": 18.915}, "sites": [["Rb", "6c", 0, 0, 0.2086], ["Pa", "3a", 0, 0, 0], ["B", "6c", 0, 0, 0.4047], ["O", "18h", 0.1436, 0.8564, 0.5951]], "relaxed_in": "r²SCAN", "starting_structure": "a calculated one from the Alexandria database"}, "values": {"sites": {"Rb": {"Vzz_1e21_V_per_m2": 3.96, "asymmetry": 0.0, "isotope": "87Rb", "quadrupole_coupling_size_MHz": 12.8, "highest_NQR_line_MHz": 6.38}, "Pa": {"Vzz_1e21_V_per_m2": null}, "B": {"Vzz_1e21_V_per_m2": 2.65, "asymmetry": 0.0, "Vzz_axis": "along c", "isotope": "11B", "quadrupole_coupling_size_MHz": 2.6, "highest_NQR_line_MHz": 1.3}, "O": {"Vzz_1e21_V_per_m2": -5.84, "asymmetry": 0.78, "isotope": "17O", "quadrupole_coupling_size_MHz": 3.62, "highest_NQR_line_MHz": 0.992}}}, "ground_state": {"method": "r²SCAN", "program": "dft", "energy_above_hull_meV_per_atom": 15, "magnetic_order": "antiferromagnetic", "kind_of_order_is_decided_in_this_method": false}, "notes_on_the_results": {"notes": ["In 10²¹ V/m², Vzz comes out as +0.08 (asymmetry 0.08) at Pa. That isn't given as a value, since the f shell may be partly filled, and this calculation can't be relied on for which of its orbitals are filled.", "By Löwdin's projections, B's p orbital along the axis of Vzz holds 0.54 electrons, and the two across it 0.64 each on average. These counts move charge from anions to cations, so they compare only between sites with like neighbours, and to about 0.03 electron. In our tests an imbalance of under 0.2 electron followed the gradient poorly.", "The remaining notes are on the crystal's structure and ground state.", "The ground state's moments on protactinium are the spins alone, without the orbital moments that spin–orbit coupling brings. The real moments on protactinium, and their order, may be quite different, or they may vanish.", "The magnetic order is undecided, since the lowest states are too close to rank with confidence.", "The gap depends on the order: in r²SCAN and on the same k-points, another state, with a net moment of 1.0 μB per formula unit, has a gap that is 0.17 eV narrower."]}, "run_times": {"this_property": ["r²SCAN single point with electric field gradients (22 atoms, 144 k-points, spin-polarised): 18 s on 16 vCPUs (AMD EPYC).", "r²SCAN single point (22 atoms, 144 k-points, spin-polarised): 38 s on 16 vCPUs (Intel Xeon).", "Together these used 15 vCPU-minutes."]}}